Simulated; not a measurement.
{"formula": "ScZr5Al2", "space_group": "Pbam", "property": "optical response and colour of a metal", "method": {"name": "r²SCAN", "program": "dft", "known_error": "In our tests on 21 metals, its reflectance near 633 nm missed the measured one by 4 percentage points in the median, but by 19 to 28 in copper, TiN and AuAl₂, and in an earlier test by 38 in VN."}, "notes": ["The spectrum is that of independent particles, without local fields or spin–orbit coupling. The free electrons' damping isn't calculated, but taken as 0.1 eV. The transitions between bands are smeared by 0.1 eV, and their lifetimes, which would smooth peaks and dips, are left out.", "A reflectance is a flat surface's at normal incidence, and the colour is that of its mirror reflection in daylight. They and ε are means over polarisations. The film is free-standing and has that mean ε, and the sunlight is AM1.5G. The sphere is far smaller than the wavelength, and a value for a range is a mean over photon energy.", "The lowest plasmon is taken as the first energy at which ε₁ rises through zero with an ε₂ under 2, or under 5 if that zero is sharp. The strongest peak of energy loss can lie far higher. Over 8 eV ε₁ often grazes zero, so the plasmon can be many eV wide, and another zero could have counted. Its energy hasn't been tested against measurement."], "values": {"unscreened_plasma_energy_of_free_electrons_eV": 2.56, "least_unscreened_plasma_energy_over_polarisations_eV": 2.39, "polarisation_of_plasmon_and_onset": "along c", "lowest_plasmon_eV": 15.77, "interband_onset_eV": null, "reflectance_percent": {"450 nm": 56, "550 nm": 59, "633 nm": 59, "650 nm": 60}, "permittivity_at_633_nm": {"ε1": -3.4, "ε2": 23}, "interband_ε2": {"0.5 eV": 87, "0.75 eV": 70, "1 eV": 49, "1.25 eV": 38, "1.5 eV": 31, "2 eV": 23, "3 eV": 13, "5 eV": 5.5}, "plasmonic_quality_−ε1/ε2_at_633_nm": 0.15, "colour_CIELAB": {"L*": 81, "a*": -1, "b*": 3, "C*": 3}, "sunlight_absorbed_by_an_opaque_piece_percent": 38, "daylight_through_a_10_nm_film_percent": 20, "width_of_hyperbolic_range_eV": 0.0, "absorption_of_a_small_sphere_in_water_um2_per_um3": {"400 to 700 nm": 15, "700 to 1350 nm": 4.2}, "mean_interband_ε2_from_800_to_2500_nm": 53}, "structure": {"cell": {"a": 6.195, "b": 12.353, "c": 4.382}, "sites": [["Sc", "2a", 0, 0, 0], ["Zr", "2c", 0, 0.5, 0], ["Zr", "4g", 0.0036, 0.2501, 0], ["Zr", "4h", 0.2457, 0.6274, 0.5], ["Al", "4h", 0.2513, 0.3756, 0.5]], "relaxed_in": "r²SCAN", "starting_structure": "a calculated one from the Alexandria database"}, "ground_state": {"method": "r²SCAN", "program": "dft", "energy_above_hull_meV_per_atom": 12, "magnetic_order": "none"}, "notes_on_the_results": {"notes": ["The free electrons' plasma energy is 2.56 eV (2.4 along a, 2.4 along b and 2.9 along c). The plasmon is given for light polarised along c, where the crystal conducts best. That polarisation's ε₁ first rises through zero at 0.48 eV, but with an ε₂ of 99 that is too damped to count as a plasmon. The lowest zero that is sharp, or has little loss, is the plasmon at 15.77 eV.", "Up to 8 eV, the mean ε₂ of the transitions between bands has local peaks of 6.8 at 5.3 eV and 8.7 at 6.7 eV. For light polarised along c, the ε₂ of the transitions between bands is already over 1 at 0.3 eV, the lowest energy that is looked at, so no onset is given. A clear window, in which it stays under 1 just above the plasmon, is looked for only where the plasmon lies under 5 eV.", "At 633 nm, depending on the polarisation, it reflects 58% along a, 58% along b and 60% along c, a contrast of 2 points.", "Between 0.5 and 5 eV, a small sphere of it in water absorbs with its most prominent peak at 4.89 eV, where its cross-section for each volume is 96 μm² per μm³ and ε is −2.8 + 5.3i for the polarisation that absorbs most. The sphere's plasmon needs ε₁ near −3.5 and a small ε₂.", "From 0.57 eV to 0.85 eV, ε₁ is negative for one polarisation and positive for another, and that is the widest of several such stretches. But to count as hyperbolic it has to be larger in size than ε₂ in both, and no such range is 0.05 eV wide. Within that stretch it comes nearest at 0.68 eV, where ε is 5.4 + 72i along a, 3.0 + 79i along b and −6.2 + 81i along c."]}, "run_times": {"this_property": ["r²SCAN single point with independent-particle optics (16 atoms, 180 k-points, 90-point k-mesh for the optics, 235 bands, k·p interpolation between the k-points): 3.2 min on 4 vCPUs (AMD EPYC)."]}}